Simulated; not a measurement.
{"formula": "LiScPtSi", "space_group": "F-43m", "property": "band gap", "method": {"name": "HSE06, without phonons or spin–orbit coupling, but for the values that name the coupling", "program": "dft", "known_error": "In our tests on nine compounds of Pd, Pt or Ir without moments, none an oxide, fluoride or chloride, HSE06 missed the measured gap by 0.3 eV on average, either way."}, "notes": ["HSE06's band edges were sought on its k-mesh, at points where the ground state's bands lie at or near their edges, and where its own levels pointed to a narrower gap. So a place that symmetry doesn't fix is usually taken from those bands, and is only rough.", "The change that spin–orbit coupling makes to the gap is from HSE06 made self-consistent with it.", "Coordinates of k are in the reciprocal axes of the conventional cell."], "values": {"band_gap_eV": 1.56, "gap_type": "indirect", "valence_top_at": "near k = (0.26, 0.26, 0)", "conduction_bottom_at": "near k = (0.5, 0, 0)", "least_direct_gap_eV": 2.02, "least_direct_gap_at": "near k = (0.26, 0.26, 0)", "band_gap_with_spin_orbit_eV": 1.56, "least_direct_gap_with_spin_orbit_eV": 1.86}, "structure": {"cell": {"a": 6.177}, "sites": [["Li", "4a", 0, 0, 0], ["Sc", "4c", 0.25, 0.25, 0.25], ["Pt", "4b", 0.5, 0.5, 0.5], ["Si", "4d", 0.75, 0.75, 0.75]], "relaxed_in": "r²SCAN", "starting_structure": "a calculated one from the Open Quantum Materials Database"}, "ground_state": {"method": "r²SCAN", "program": "dft", "energy_above_hull_meV_per_atom": 0, "band_gap_eV": 1.36, "band_gap_with_spin_orbit_eV": 1.35, "magnetic_order": "none"}, "run_times": {"this_property": ["HSE06 single point with band energies, 2 runs (4 atoms): 5 s (6×6×6 k-mesh, bands at 3 k-points) and 6 s (4×4×4 k-mesh, bands at 2 k-points) on 16 vCPUs.", "HSE06+SOC single point with band energies (4 atoms, 4×4×4 k-mesh, bands at 2 k-points): 23 s on 16 vCPUs (Intel Xeon).", "Together these used 9.1 vCPU-minutes."]}}